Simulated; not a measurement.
{"formula": "FePd12Pt3", "space_group": "P4/mmm", "property": "magnetic ground state among collinear orders", "method": {"name": "r²SCAN", "program": "dft", "known_error": "On metals of V to Ni other than oxides and halides in our tests, it told rightly whether a magnet has a net moment or is an antiferromagnet in 82 of 96, made strong magnets' net moments 14% too large on average, and gave moments to 13 of 22 that have no magnetic order. Its competing phases and elements may have used any of our builds. Put on one zero, their energies agreed within 0.13 meV per atom in nine of ten, but about one magnetic run in fifty ended in another state."}, "notes": ["The moments are spins alone, and a site's is that within a sphere whose radius is about 0.4 of its atom's shortest bond.", "A label such as Pd1 counts that element's sites, in the structure's order.", "The values with spin–orbit coupling rest on a further run, with no atom moved and the spins started along c. All the others leave it out.", "Moments that are too large can reverse the polarisation's sign, as they do in iron.", "r²SCAN puts the magnetic metals Cr, Fe and Co too low in energy beside many of their compounds, so one that has been made can seem unstable, most of all where that element is among its competing phases.", "In our tests r²SCAN made most magnetic metals' net moments too large, a few by over half. A weak moment can be several times too large, and even a large one may not be real."], "caution": "Some of these results are doubtful; see the notes after them.", "structure": {"cell": {"a": 3.899, "c": 15.633}, "sites": [["Fe", "1a", 0, 0, 0], ["Pd", "1c", 0.5, 0.5, 0], ["Pd", "1d", 0.5, 0.5, 0.5], ["Pd", "2h", 0.5, 0.5, 0.2462], ["Pd", "4i", 0, 0.5, 0.1196], ["Pd", "4i", 0, 0.5, 0.3742], ["Pt", "1b", 0, 0, 0.5], ["Pt", "2g", 0, 0, 0.2491]], "relaxed_in": "r²SCAN", "starting_structure": "a calculated one from the Alexandria database"}, "values": {"magnetic_order": "ferromagnetic", "kind_of_order_is_decided_in_this_method": true, "net_moment_μB_per_formula_unit": 8.52, "magnetisation_T": 0.42, "site_moments_μB": {"Fe": 3.58, "Pd1": 0.4, "Pd2": 0.34, "Pd3": 0.3, "Pd4": 0.37, "Pd5": 0.36, "Pt1": 0.44, "Pt2": 0.3}, "spin_polarisation_at_fermi_level_percent": -42, "with_spin_orbit": {"sizes_of_spin_moments_μB": {"Fe": 3.57, "Pd": {"from": 0.18, "to": 0.36}, "Pt": 0.17}, "net_spin_moment_μB_per_formula_unit": 6.83}, "without_it_on_the_same_k_points": {"sizes_of_spin_moments_μB": {"Fe": 3.57, "Pd": {"from": 0.27, "to": 0.38}, "Pt": {"from": 0.24, "to": 0.38}}, "net_spin_moment_μB_per_formula_unit": 7.99}, "list_of_orders": [{"order": "parallel spins", "energy_meV_per_magnetic_atom": 0}, {"order": "spins opposed in none of the Fe–Fe pairs at 3.91 Å and all at 15.57 Å", "energy_meV_per_magnetic_atom": 22}, {"order": "spins opposed in none of the Fe–Fe pairs at 3.91 Å and half at 15.57 Å", "energy_meV_per_magnetic_atom": 25}, {"order": "spins opposed in half of the Fe–Fe pairs at 3.91 Å and all at 15.57 Å", "energy_meV_per_magnetic_atom": 144}, {"order": "spins opposed in all of the Fe–Fe pairs at 3.91 Å and none at 15.57 Å", "energy_meV_per_magnetic_atom": 163}]}, "ground_state": {"method": "r²SCAN", "program": "dft", "energy_above_hull_meV_per_atom": 21}, "notes_on_the_results": {"notes": ["By their coarse meshes of k-points, the list's energies can be several meV off.", "The polarisation is averaged over about 0.1 eV, and is negative since it favours the minority spin.", "This is the lowest state found from nine collinear starts. The list's distances and energies, per Fe, are from rougher runs with fewer k-points, on the structure relaxed from parallel spins. With the two compared states relaxed and with the full k-points, the best other state lies 29 meV per Fe higher. The list leaves out further states, from +145 up."]}}